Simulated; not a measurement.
{"formula": "Ca2SiO4", "space_group": "P2_1/c", "property": "point defect", "of": {"defect": "F on O's site", "site": ["O", "4e", 0.2755, 0.5138, 0.0583]}, "method": {"name": "r²SCAN supercell at one k-point, searched from several starting structures in PBEsol, corrected for its size, and set against HSE06's band edges", "program": "VASP 6.6.1, with our DFT code for the band edges and the permittivity, and pydefect 0.10.1 for the correction", "known_error": "Twenty donors' levels were 0.15 eV from measured ones on average, but the seven deeper than 0.1 eV were 0.4 off and the worst 1.4; formation energies were 0.5 eV off for Schottky and Frenkel pairs, nearly all in halides, and a like calculation of neutral oxygen vacancies was 0.8 eV off."}, "notes": ["The remaining notes are on the crystal's structure and ground state.", "A real form can lie above another if it is made at high pressure or temperature. DFT can also misrank two forms, as r²SCAN puts rutile above anatase, and hcp Co above bcc.", "The gap in r²SCAN is typically 20 to 30% too narrow, by our tests."], "caution": "Some of these results are doubtful; see the notes after them.", "structure": {"cell": {"a": 5.505, "b": 6.738, "c": 10.387, "beta": 117.03}, "sites": [["Ca", "4e", 0.017, 0.0023, 0.2985], ["Ca", "4e", 0.2952, 0.6562, 0.5688], ["Si", "4e", 0.3494, 0.2184, 0.5817], ["O", "4e", 0.1499, 0.1679, 0.1375], ["O", "4e", 0.2752, 0.1704, 0.9271], ["O", "4e", 0.2755, 0.5138, 0.0583], ["O", "4e", 0.3287, 0.7501, 0.3066]], "relaxed_in": "r²SCAN", "starting_structure": "a measured one from the Crystallography Open Database"}, "values": {"host_band_gap_eV": 6.64, "stable_charges": [1, -1], "transition_levels": [{"charges": "+1/-1", "above_valence_band_eV": 5.27, "below_conduction_band_eV": 1.37}], "formation_energy_with_fermi_level_at_valence_band_top_eV": {"+1": -2.91, "0": 2.65, "-1": 7.63}, "formation_energy_with_fermi_level_in_mid_gap_eV": 0.41, "growth_for_these_energies": {"favours_the_defect": "most", "chemical_potentials_from_elements_at_0_K_eV": {"F": -5.68, "O": -5.11}, "in_equilibrium_with": ["elemental Si", "solid CaF₂ from the Materials Project"]}, "capture_of_a_carrier": {"charge_before": -1, "captures": "hole", "zero_phonon_line_eV": 4.98, "relaxation_energy_eV": 1.78, "mean_phonon_energy_meV": 64, "huang_rhys_factor": 27.8, "classical_barrier_to_nonradiative_capture_eV": 1.43, "emission_peak_if_radiative_eV": 3.19, "emission_width_at_300_K_eV": 0.87}}, "ground_state": {"method": "r²SCAN", "program": "our DFT code", "energy_above_hull_meV_per_atom": 14, "magnetic_order": "none"}, "notes_on_the_results": {"notes": ["Charges from +1 to −1 were calculated, in a supercell of 112 atoms whose images lie 11.5 Å apart. There, at one mean-value k-point, away from Γ, VASP relaxed eleven defect structures with PBEsol, and then, with r²SCAN, the best at each charge that the defect held. A relaxation stops, often at its first step in the second functional, once it is predicted to gain under 4 meV more in the first or 8 meV in the second, and that gain is counted. One that runs out of steps may have up to 50 meV left. The size correction (after Kumagai and Oba) uses a static permittivity of 11.0 to 13.6 by axis. Of three sites it is on the one that is lowest at a charge of +1, by 0.26 and 0.36 eV in PBEsol. Its other charges were started only there, and on another site its levels may differ. Of the four sites that O has, only three were calculated.", "Aligned by the mean electrostatic potential, HSE06's valence-band top lies 0.80 eV below r²SCAN's, and its conduction-band bottom 0.20 eV above r²SCAN's, whose gap is 5.64 eV with the supercell's settings. Unless it is said below, a deep level stays put while those edges move, so its depth changes by that edge's shift.", "The level (+1/−1) takes more than one electron at once (negative U), and there the charge 0 lies 0.29 eV higher.", "At a charge of +1, it has 1 Si at 1.67 Å and 2 Ca at 2.37 to 2.55 Å, where O had 1 Si at 1.61 Å and 2 Ca at 2.23 to 2.41 Å. At a charge of −1, it has 2 Ca at 2.14 to 2.23 Å, 2 Si at 2.27 to 2.46 Å and 3 O at 2.58 Å, where O had 1 Si at 1.61 Å and 2 Ca at 2.23 to 2.41 Å, and lies 0.9 Å off the site.", "At a charge of −1 the defect can capture a hole from the valence-band top, which frees 4.98 eV. The atoms then move, by 3.1 amu^½ Å in mass-weighted distance, and give 1.78 eV to phonons, so the emission peaks at 3.19 eV. Of that relaxation, 0.42 eV is the correction for the cell's size, mostly for the ions' polarisation beyond it. The motion and its forces are only those within the cell. By the forces that set off that motion, the phonons' mean energy is 64 meV, and so the Huang–Rhys factor is 28. That makes the band 0.80 eV wide at half its height in the cold, and 0.87 eV at 300 K. The two states' parabolas cross 1.4 eV up, which is the classical barrier to capture without light. Any error in HSE06's gap passes into these energies. This capture is at the level (0/−1), 4.98 eV above the valence-band top and 1.66 eV below the conduction-band bottom. That isn't among the levels above, since the state at a charge of 0 misses being stable by 0.29 eV where it comes nearest. In that state, with one unpaired electron and 53% of the atoms' spin on one Si and one O, it has 1 Si at 1.85 Å and 2 Ca at 2.25 to 2.33 Å, where O had 1 Si at 1.61 Å and 2 Ca at 2.23 to 2.41 Å, and lies 0.6 Å off the site. Stiff modes rule the phonons' mean energy, so the Huang–Rhys factor is a lower bound. The hole is taken from its band's edge, though by this method it first traps itself in this crystal, by 1.17 eV, which would lower the zero-phonon line by as much. In our tests in GaN, this method's emission peaks were 0.15 to 0.9 eV too low.", "F₂ and O₂ are taken as no richer than at 1000 K and 1 bar, and all else is at 0 K. With the Fermi level less than 2.91 eV above the valence-band top its energy is below zero, so it would form until it had pushed the Fermi level back.", "Only the nearest neighbours are listed, so longer bonds may be left out. HSE06 often makes so wide a gap too narrow, by a few tenths of an eV or, in the widest, by over 2 eV, so levels may lie further from one edge or both than is given, and one just inside the true gap may be missed. The edges' error also passes into the formation energies of charged states, and of those with a shallow or localised carrier.", "The remaining notes are on the crystal's structure and ground state.", "The crystal lies 14 meV per atom above another structure of this formula, a measured one (COD 9014595) in space group Pnma."]}, "run_times": {"this_property": ["Our DFT code, r²SCAN single point (28 atoms, 30 k-points): 12 s on 4 vCPUs (AMD EPYC).", "Our DFT code, HSE06 single point (28 atoms, 18 k-points): 55 s on 16 vCPUs (AMD EPYC).", "Our DFT code, r²SCAN single point with band energies (28 atoms, 72 k-points, bands at 4 k-points): 8 s on 16 vCPUs (AMD EPYC).", "Our DFT code, r²SCAN DFPT Γ-point phonons, permittivity and Born charges with their ground state (28 atoms, 30 k-points, further k-points of its own for the field's response): 61 s on 16 vCPUs (AMD EPYC).", "pydefect, finite-size charge corrections, 11 runs: 2 to 3 s each on 4 vCPUs (AMD EPYC), summing to 26 s.", "Its runs, timed or not, include those on the perfect crystal, and any on an element, but not those behind its hull of competing phases."]}}